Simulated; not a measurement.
{"material": "GaN/Al₀.₅Ga₀.₅N on GaN(10−10)", "family": "junctions of wurtzite nitrides and oxides", "design": {"substrate": "GaN", "face": "10-10", "first": "GaN", "second": "Al0.5Ga0.5N"}, "junction": "GaN/Al₀.₅Ga₀.₅N on GaN(10−10)", "substrate": "GaN", "face": "10-10", "method": "VASP. Each layer is strained to the substrate's lattice and relaxed in r²SCAN+rVV10. Its band edges are HSE06's, plus the shift that spin–orbit coupling gives the valence edge in r²SCAN. A superlattice of the two, relaxed in r²SCAN, lines them up. An alloy's conduction edge is the centre of its lowest unfolded valley.", "check_against_measurements": {"summary": "Against ten measured wurtzite junctions, all with GaN or ZnO as one side, changes in the barrier for holes were worse than predicting none. That comes from ScAlN on GaN, which missed a second-hand value (Jin et al., 2020, as quoted by Lonergan et al., 2026) by 0.79 eV. Our DFT code gives the same barrier within 0.01, and the cause is unchecked. Scandium was left out of these rules after that was seen. The other nine missed by 0.07 on average, where their measured barriers average only 0.11 and none is over 0.25, so they miss the bar too. Of four barriers for electrons, two came out at about half the measured value, and one at over twice it. Larger barriers are unchecked, and the gaps weren't scored.", "properties": {"barrier for electrons": {"bar": "missed, with only four measured junctions against the six needed, which were 0.18 eV off on barriers that average 0.33", "least_change_taken_as_resolved": "0.35 eV"}, "barrier for holes": {"bar": "missed, with an error in a change of 0.25 eV, or 0.09 without one junction with scandium, where predicting no change has 0.17 and the bar is half of that", "least_change_taken_as_resolved": "0.35 eV"}}, "failed": {"barrier for holes, counting one junction with scandium, which was then left out of the family": "an error in a change of 0.25 eV, against a bar of 0.09 and 0.17 for predicting no change"}}, "limits": "The atoms are at rest and the interfaces abrupt. Each layer is taken as coherent and uniform, whether or not it could be grown so. This method's gaps are mostly too small, by up to about 0.3 eV in cubic III–V compounds, 0.5 in cubic II–VI ones and 0.9 in ZnO, so it can close a narrow gap that is really open. An alloy's small cell can split its top valence bands without any strain, which lifts its valence edge. The small cell also mixes the valleys, so the conduction edge can lie 0.3 eV above the cell's lowest level, and is then uncertain by about 0.1.", "definition": "A barrier is the step in energy that a carrier meets in passing from the first layer into the second, as the mean of the superlattice's two interfaces. For electrons it is the second layer's conduction edge less the first's, and for holes the first layer's valence edge less the second's.", "barriers_eV": {"HSE06": {"electrons": 0.488, "holes": 0.266}, "HSE06 with spin–orbit coupling": {"electrons": 0.488, "holes": 0.269}}, "alignment_as_calculated": "of type I, with both carriers in the first layer, though its smaller barrier is near enough to zero for the method's error to change the type", "first_layer": {"material": "GaN", "cell": "four atoms", "unstrained_a_by_Vegards_law_A": 3.182, "mean_strain_in_plane_percent": 0.0, "strain_along_growth_axis_percent": -0.0, "mean_tensile_stress_in_plane_GPa": 0.0, "mean_bond_lengths_A": {"Ga–N": 1.947}, "band_gap_eV": {"HSE06": 3.224, "HSE06 with spin–orbit coupling": 3.222}, "HSE06_valleys_above_conduction_edge_eV": {"Γ": [-0.0], "U": [2.18, 2.18, 2.18], "K": [3.11], "M": [3.15, 3.15, 3.15]}, "r2SCAN_splitting_of_top_two_valence_bands_eV": 0.004, "structure_before_relaxing": {"cell_A": [[5.181, 0.0, 0.0], [0.0, 3.182, 0.0], [0.0, -1.591, 2.756]], "symbols": ["Ga", "N", "Ga", "N"], "positions_A": [[1.295, 0.0, 1.837], [3.238, 0.0, 1.837], [3.886, 1.591, 0.919], [0.648, 1.591, 0.919]]}, "structure_after_relaxing": {"cell_A": [[5.181, 0.0, 0.0], [0.0, 3.182, 0.0], [0.0, -1.591, 2.756]], "symbols": ["Ga", "N", "Ga", "N"], "positions_A": [[1.291, 0.0, 1.837], [3.243, 0.0, 1.837], [3.881, 1.591, 0.919], [0.652, 1.591, 0.919]]}}, "second_layer": {"material": "Al0.5Ga0.5N", "cell": "one special quasirandom structure of 32 atoms", "unstrained_a_by_Vegards_law_A": 3.142, "mean_strain_in_plane_percent": 1.67, "strain_along_growth_axis_percent": -1.0, "mean_tensile_stress_in_plane_GPa": 6.6, "mean_bond_lengths_A": {"Al–N": 1.907, "Ga–N": 1.958}, "band_gap_eV": {"HSE06": 3.978, "HSE06 with spin–orbit coupling": 3.979}, "HSE06_valleys_above_conduction_edge_eV": {"Γ": [0.0], "U": [1.57, 1.51, 1.58], "K": [2.07], "M": [2.59, 2.33, 2.63]}, "r2SCAN_splitting_of_top_two_valence_bands_by_strain_and_the_cells_low_symmetry_eV": 0.151, "structure_before_relaxing": {"cell_A": [[10.362, 0.0, 0.0], [0.0, 6.364, 0.0], [0.0, -3.182, 5.388]], "symbols": ["Al", "N", "Al", "N", "Al", "N", "Al", "N", "Al", "N", "Ga", "N", "Ga", "N", "Al", "N", "Ga", "N", "Ga", "N", "Ga", "N", "Ga", "N", "Al", "N", "Ga", "N", "Ga", "N", "Al", "N"], "positions_A": [[1.295, 0.0, 1.796], [3.238, 0.0, 1.796], [3.886, 1.591, 0.898], [0.648, 1.591, 0.898], [1.295, -1.591, 4.49], [3.238, -1.591, 4.49], [3.886, 0.0, 3.592], [0.648, 0.0, 3.592], [1.295, 3.182, 1.796], [3.238, 3.182, 1.796], [3.886, 4.773, 0.898], [0.648, 4.773, 0.898], [1.295, 1.591, 4.49], [3.238, 1.591, 4.49], [3.886, 3.182, 3.592], [0.648, 3.182, 3.592], [6.476, 0.0, 1.796], [8.419, 0.0, 1.796], [9.067, 1.591, 0.898], [5.829, 1.591, 0.898], [6.476, -1.591, 4.49], [8.419, -1.591, 4.49], [9.067, 0.0, 3.592], [5.829, 0.0, 3.592], [6.476, 3.182, 1.796], [8.419, 3.182, 1.796], [9.067, 4.773, 0.898], [5.829, 4.773, 0.898], [6.476, 1.591, 4.49], [8.419, 1.591, 4.49], [9.067, 3.182, 3.592], [5.829, 3.182, 3.592]]}, "structure_after_relaxing": {"cell_A": [[10.362, 0.0, 0.0], [0.0, 6.364, 0.0], [0.0, -3.182, 5.388]], "symbols": ["Al", "N", "Al", "N", "Al", "N", "Al", "N", "Al", "N", "Ga", "N", "Ga", "N", "Al", "N", "Ga", "N", "Ga", "N", "Ga", "N", "Ga", "N", "Al", "N", "Ga", "N", "Ga", "N", "Al", "N"], "positions_A": [[1.313, 0.003, 1.792], [3.227, 0.034, 1.802], [3.855, 1.595, 0.901], [0.716, 1.592, 0.909], [1.31, -1.598, 4.485], [3.239, -1.596, 4.477], [3.856, -0.006, 3.593], [0.702, -0.037, 3.584], [1.303, 3.18, 1.8], [3.213, 3.147, 1.808], [3.878, 4.768, 0.909], [0.698, 4.772, 0.949], [1.306, 1.599, 4.48], [3.277, 1.596, 4.44], [3.87, 3.188, 3.589], [0.634, 3.221, 3.58], [6.456, 0.01, 1.793], [8.42, 0.004, 1.786], [9.09, 1.596, 0.904], [5.778, 1.63, 0.928], [6.456, -1.592, 4.487], [8.434, -1.626, 4.462], [9.091, -0.005, 3.598], [5.766, -0.001, 3.604], [6.46, 3.174, 1.8], [8.384, 3.176, 1.824], [9.076, 4.766, 0.909], [5.849, 4.737, 0.93], [6.466, 1.594, 4.477], [8.45, 1.624, 4.456], [9.074, 3.186, 3.586], [5.783, 3.185, 3.563]]}}, "superlattice_before_relaxing": {"cell_A": [[10.362, 0.0, 0.0], [0.0, 6.364, 0.0], [0.0, 0.0, 21.798]], "symbols": ["Ga", "N", "Ga", "N", "Ga", "N", "Ga", "N", "Ga", "N", "Ga", "N", "Ga", "N", "Ga", "N", "Ga", "N", "Ga", "N", "Ga", "N", "Ga", "N", "Ga", "N", "Ga", "N", "Ga", "N", "Ga", "N", "Ga", "N", "Ga", "N", "Ga", "N", "Ga", "N", "Ga", "N", "Ga", "N", "Ga", "N", "Ga", "N", "Ga", "N", "Ga", "N", "Ga", "N", "Ga", "N", "Ga", "N", "Ga", "N", "Ga", "N", "Ga", "N", "Al", "N", "Al", "N", "Al", "N", "Al", "N", "Al", "N", "Ga", "N", "Ga", "N", "Al", "N", "Ga", "N", "Ga", "N", "Ga", "N", "Ga", "N", "Al", "N", "Ga", "N", "Ga", "N", "Al", "N", "Al", "N", "Al", "N", "Al", "N", "Al", "N", "Al", "N", "Ga", "N", "Ga", "N", "Al", "N", "Ga", "N", "Ga", "N", "Ga", "N", "Ga", "N", "Al", "N", "Ga", "N", "Ga", "N", "Al", "N"], "positions_A": [[1.291, 0.0, 1.837], [3.243, -0.0, 1.837], [3.881, 1.591, 0.919], [0.652, 1.591, 0.919], [1.291, 4.773, 4.593], [3.243, 4.773, 4.593], [3.881, 6.364, 3.674], [0.652, 0.0, 3.674], [1.291, 3.182, 7.348], [3.243, 3.182, 7.348], [3.881, 4.773, 6.43], [0.652, 4.773, 6.43], [1.291, 1.591, 10.104], [3.243, 1.591, 10.104], [3.881, 3.182, 9.185], [0.652, 3.182, 9.186], [1.291, 3.182, 1.837], [3.243, 3.182, 1.837], [3.881, 4.773, 0.919], [0.652, 4.773, 0.919], [1.291, 1.591, 4.593], [3.243, 1.591, 4.593], [3.881, 3.182, 3.674], [0.652, 3.182, 3.674], [1.291, 0.0, 7.348], [3.243, -0.0, 7.348], [3.881, 1.591, 6.43], [0.652, 1.591, 6.43], [1.291, 4.773, 10.104], [3.243, 4.773, 10.104], [3.881, 6.364, 9.185], [0.652, -0.0, 9.186], [6.472, 0.0, 1.837], [8.424, -0.0, 1.837], [9.062, 1.591, 0.919], [5.833, 1.591, 0.919], [6.472, 4.773, 4.593], [8.424, 4.773, 4.593], [9.062, 6.364, 3.674], [5.833, 0.0, 3.674], [6.472, 3.182, 7.348], [8.424, 3.182, 7.348], [9.062, 4.773, 6.43], [5.833, 4.773, 6.43], [6.472, 1.591, 10.104], [8.424, 1.591, 10.104], [9.062, 3.182, 9.185], [5.833, 3.182, 9.186], [6.472, 3.182, 1.837], [8.424, 3.182, 1.837], [9.062, 4.773, 0.919], [5.833, 4.773, 0.919], [6.472, 1.591, 4.593], [8.424, 1.591, 4.593], [9.062, 3.182, 3.674], [5.833, 3.182, 3.674], [6.472, 0.0, 7.348], [8.424, -0.0, 7.348], [9.062, 1.591, 6.43], [5.833, 1.591, 6.43], [6.472, 4.773, 10.104], [8.424, 4.773, 10.104], [9.062, 6.364, 9.185], [5.833, -0.0, 9.186], [1.313, 0.003, 12.815], [3.227, 0.034, 12.824], [3.855, 1.595, 11.923], [0.716, 1.592, 11.931], [1.31, 4.766, 15.507], [3.239, 4.768, 15.5], [3.856, 6.358, 14.615], [0.702, 6.327, 14.607], [1.303, 3.18, 12.822], [3.213, 3.147, 12.831], [3.878, 4.768, 11.932], [0.698, 4.772, 11.972], [1.306, 1.599, 15.502], [3.277, 1.596, 15.462], [3.87, 3.188, 14.611], [0.634, 3.221, 14.602], [6.456, 0.01, 12.816], [8.42, 0.004, 12.808], [9.09, 1.596, 11.927], [5.778, 1.63, 11.95], [6.456, 4.772, 15.509], [8.434, 4.738, 15.484], [9.091, 6.359, 14.621], [5.766, 6.363, 14.627], [6.46, 3.174, 12.822], [8.384, 3.176, 12.847], [9.076, 4.766, 11.931], [5.849, 4.737, 11.953], [6.466, 1.594, 15.499], [8.45, 1.624, 15.479], [9.074, 3.186, 14.609], [5.783, 3.185, 14.586], [1.313, 3.185, 18.202], [3.227, 3.216, 18.212], [3.855, 4.777, 17.311], [0.716, 4.774, 17.319], [1.31, 1.584, 20.895], [3.239, 1.586, 20.888], [3.856, 3.176, 20.003], [0.702, 3.145, 19.994], [1.303, 6.362, 18.21], [3.213, 6.329, 18.219], [3.878, 1.586, 17.32], [0.698, 1.59, 17.359], [1.306, 4.781, 20.89], [3.277, 4.778, 20.85], [3.87, 0.006, 19.999], [0.634, 0.039, 19.99], [6.456, 3.192, 18.203], [8.42, 3.186, 18.196], [9.09, 4.778, 17.315], [5.778, 4.812, 17.338], [6.456, 1.59, 20.897], [8.434, 1.556, 20.872], [9.091, 3.177, 20.008], [5.766, 3.181, 20.015], [6.46, 6.356, 18.21], [8.384, 6.358, 18.235], [9.076, 1.584, 17.319], [5.849, 1.555, 17.341], [6.466, 4.776, 20.887], [8.45, 4.806, 20.866], [9.074, 0.004, 19.997], [5.783, 0.003, 19.973]]}, "superlattice_after_relaxing": {"cell_A": [[10.362, 0.0, 0.0], [0.0, 6.364, 0.0], [0.0, 0.0, 21.798]], "symbols": ["Ga", "N", "Ga", "N", "Ga", "N", "Ga", "N", "Ga", "N", "Ga", "N", "Ga", "N", "Ga", "N", "Ga", "N", "Ga", "N", "Ga", "N", "Ga", "N", "Ga", "N", "Ga", "N", "Ga", "N", "Ga", "N", "Ga", "N", "Ga", "N", "Ga", "N", "Ga", "N", "Ga", "N", "Ga", "N", "Ga", "N", "Ga", "N", "Ga", "N", "Ga", "N", "Ga", "N", "Ga", "N", "Ga", "N", "Ga", "N", "Ga", "N", "Ga", "N", "Al", "N", "Al", "N", "Al", "N", "Al", "N", "Al", "N", "Ga", "N", "Ga", "N", "Al", "N", "Ga", "N", "Ga", "N", "Ga", "N", "Ga", "N", "Al", "N", "Ga", "N", "Ga", "N", "Al", "N", "Al", "N", "Al", "N", "Al", "N", "Al", "N", "Al", "N", "Ga", "N", "Ga", "N", "Al", "N", "Ga", "N", "Ga", "N", "Ga", "N", "Ga", "N", "Al", "N", "Ga", "N", "Ga", "N", "Al", "N"], "positions_A": [[1.297, 0.005, 1.829], [3.249, 0.0, 1.832], [3.877, 1.589, 0.896], [0.681, 1.589, 0.867], [1.297, 4.772, 4.588], [3.249, 4.773, 4.593], [3.886, 6.365, 3.671], [0.66, 0.003, 3.669], [1.297, 3.181, 7.352], [3.248, 3.179, 7.353], [3.885, 4.774, 6.435], [0.66, 4.774, 6.431], [1.306, 1.593, 10.124], [3.266, 1.593, 10.15], [3.886, 3.177, 9.192], [0.661, 3.178, 9.194], [1.297, 3.176, 1.825], [3.25, 3.181, 1.828], [3.887, 4.774, 0.911], [0.66, 4.773, 0.918], [1.297, 1.591, 4.593], [3.249, 1.592, 4.592], [3.887, 3.181, 3.669], [0.659, 3.179, 3.666], [1.297, 0.002, 7.355], [3.249, 0.003, 7.356], [3.886, 1.591, 6.43], [0.658, 1.591, 6.431], [1.295, 4.772, 10.111], [3.247, 4.773, 10.099], [3.886, 6.371, 9.197], [0.661, 0.005, 9.197], [6.478, 0.003, 1.847], [8.433, 0.003, 1.844], [9.079, 1.585, 0.916], [5.833, 1.587, 0.928], [6.476, 4.773, 4.596], [8.43, 4.772, 4.592], [9.069, 6.365, 3.678], [5.838, 0.0, 3.681], [6.477, 3.182, 7.345], [8.43, 3.182, 7.343], [9.069, 4.774, 6.428], [5.838, 4.775, 6.432], [6.466, 1.598, 10.111], [8.426, 1.595, 10.099], [9.068, 3.18, 9.177], [5.838, 3.182, 9.176], [6.477, 3.179, 1.839], [8.434, 3.178, 1.83], [9.066, 4.778, 0.922], [5.843, 4.776, 0.934], [6.477, 1.591, 4.596], [8.429, 1.592, 4.592], [9.068, 3.181, 3.671], [5.84, 3.182, 3.677], [6.477, 0.001, 7.352], [8.431, 0.001, 7.347], [9.068, 1.591, 6.428], [5.838, 1.59, 6.431], [6.476, 4.768, 10.099], [8.434, 4.77, 10.093], [9.068, 6.367, 9.185], [5.841, 0.002, 9.191], [1.306, -0.001, 12.822], [3.222, 0.036, 12.829], [3.864, 1.598, 11.944], [0.685, 1.594, 11.984], [1.304, 4.766, 15.512], [3.233, 4.768, 15.5], [3.85, 6.358, 14.618], [0.695, 6.323, 14.612], [1.296, 3.185, 12.834], [3.206, 3.147, 12.838], [3.871, 4.768, 11.939], [0.692, 4.771, 11.973], [1.299, 1.598, 15.502], [3.271, 1.595, 15.463], [3.863, 3.188, 14.616], [0.627, 3.225, 14.611], [6.449, 0.005, 12.807], [8.41, 0.001, 12.8], [9.073, 1.603, 11.929], [5.781, 1.634, 11.942], [6.451, 4.771, 15.508], [8.428, 4.738, 15.485], [9.082, 6.358, 14.616], [5.76, 6.362, 14.622], [6.454, 3.177, 12.821], [8.373, 3.181, 12.853], [9.072, 4.762, 11.927], [5.839, 4.732, 11.938], [6.461, 1.594, 15.498], [8.445, 1.625, 15.479], [9.068, 3.187, 14.611], [5.775, 3.185, 14.584], [1.307, 3.185, 18.198], [3.223, 3.219, 18.207], [3.851, 4.777, 17.307], [0.709, 4.773, 17.318], [1.297, 1.581, 20.876], [3.216, 1.584, 20.84], [3.851, 3.18, 19.997], [0.694, 3.147, 19.986], [1.297, 6.36, 18.204], [3.207, 6.325, 18.211], [3.873, 1.586, 17.319], [0.693, 1.59, 17.359], [1.301, 4.781, 20.881], [3.272, 4.778, 20.853], [3.864, -0.0, 19.988], [0.626, 0.035, 19.979], [6.449, 3.191, 18.208], [8.414, 3.186, 18.201], [9.083, 4.778, 17.315], [5.773, 4.81, 17.338], [6.464, 1.582, 20.89], [8.433, 1.552, 20.876], [9.085, 3.179, 20.016], [5.76, 3.18, 20.025], [6.454, 6.354, 18.208], [8.377, 6.357, 18.236], [9.07, 1.584, 17.321], [5.844, 1.554, 17.34], [6.462, 4.78, 20.891], [8.44, 4.811, 20.876], [9.069, 0.002, 19.997], [5.775, 0.001, 19.969]]}, "run_times": ["r²SCAN+rVV10 relaxation of a strained layer in VASP, 2 runs (4 to 32 atoms): 87 to 1,000 s each on 16 vCPUs (Intel Xeon).", "r²SCAN and HSE06 levels of a strained layer in VASP, 2 runs (4 to 32 atoms): 257 to 2,034 s each on 16 vCPUs (AMD EPYC).", "r²SCAN levels of a strained layer, without and with spin–orbit coupling, in VASP, 2 runs (4 to 32 atoms): 47 to 621 s each on 16 vCPUs (AMD EPYC, Intel Xeon).", "r²SCAN relaxation of the superlattice in VASP (128 atoms): 1,690 s on 60 vCPUs (Intel Xeon)."]}